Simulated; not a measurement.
{"formula": "K4CuAgAs2", "space_group": "C2/m", "property": "refractive index and optical absorption", "method": {"name": "r²SCAN+rVV10 by independent particles, moved to HSE06's gap, without excitons, local fields, phonons or spin–orbit coupling", "program": "dft", "known_error": "In our tests on 54 crystals with direct gaps over 1.2 eV, it missed the refractive index measured below the gap by 3% on average, while Abbe numbers were about a quarter too high, and absorption near the edge was often only half the measured."}, "notes": ["The onsets share the error of HSE06's gap. In our tests on 80 compounds of Cu or Ag, HSE06 missed the measured gap by 0.35 eV on average, and was usually too narrow.", "The remaining notes are on the crystal's structure and ground state.", "The gap in r²SCAN+rVV10 is typically 20 to 30% too narrow, by our tests."], "caution": "Some of these results are doubtful; see the notes after them.", "structure": {"cell": {"a": 7.716, "b": 9.914, "c": 5.857, "beta": 92.03}, "sites": [["K", "8j", 0.1427, 0.3296, 0.2505], ["Cu", "2a", 0, 0, 0], ["Ag", "2c", 0, 0, 0.5], ["As", "4i", 0.2505, 0, 0.2337]], "relaxed_in": "r²SCAN+rVV10", "starting_structure": "a calculated one from the Open Quantum Materials Database"}, "values": {"refractive_index_at_long_wavelengths": 2.52, "electronic_permittivity": 6.37, "refractive_index_at_589_nm": 3.07, "refractive_index_at_589_nm_by_polarisation": {"along b": 2.58, "perpendicular to the bc plane": 3.13, "along c": 3.43}, "birefringence_at_long_wavelengths": 0.423, "birefringence_at_589_nm": 0.842, "abbe_number": null, "onset_of_direct_absorption_at_1_per_μm_eV": 2.23, "onset_above_band_gap_eV": 0.38, "onset_of_direct_absorption_at_10_per_μm_eV": 2.48, "direct_absorption_at_589_nm_per_μm": 0.36, "efficiency_of_an_ideal_solar_cell_0.5_μm_thick_by_direct_absorption_percent": 15.9}, "ground_state": {"method": "r²SCAN+rVV10", "program": "dft", "energy_above_hull_meV_per_atom": 1, "magnetic_order": "none"}, "notes_on_the_results": {"notes": ["Every transition is moved up by 0.51 eV, which makes the least direct gap 2.01 eV, as in HSE06. The band gap in HSE06 is 1.86 eV, and without phonons nothing is absorbed between the two.", "The transition across r²SCAN+rVV10's least direct gap, at Γ, is weak: its Kane energy 2|p|²/m is 0.27 eV, as a mean over polarisations. The first transition at that point whose mean Kane energy is 1 eV or more lies 0.24 eV higher.", "Some polarisation reaches 1 per μm at 2.07 eV, and at 2.42 eV all of them do, a spread of 0.35 eV. The first polarisation lies along b and the last along a, 90° apart.", "Up to 9 eV, the mean ε₂, smoothed by 0.1 eV, has peaks of 8.6 at 2.8 eV, 9.4 at 3.4 eV, 9.9 at 3.9 eV and 6.4 at 5.3 eV.", "Light of 589 nm lies above the direct gap, so the index there is the real part of a complex one, which we haven't tested and which can change fast with the wavelength. The mean index rises by 0.7414 from 656 to 486 nm, for an Abbe number of 2.8, which doesn't count, since the crystal absorbs at or near those wavelengths.", "Sunlight (AM1.5G) offers 18.1 mA/cm² above the band gap of 1.86 eV, of which a film 500 nm thick on a mirror, with no reflection at its front, absorbs 11.2 by direct transitions. With only the radiative loss of a perfect absorber with that gap, a film's efficiency would be 15.9%."]}, "run_times": {"this_property": ["HSE06 single point with band energies (8 atoms, 75 k-points, bands at 4 k-points): 17 s on 16 vCPUs (AMD EPYC).", "r²SCAN+rVV10 single point with independent-particle optics (8 atoms, 80 k-points, 93 bands, k·p interpolation between the k-points): 28 s on 4 vCPUs (AMD EPYC).", "r²SCAN+rVV10 single point with independent-particle optics (8 atoms, 80 k-points, 1 k-point for the optics, 16 empty bands): 17 s on 4 vCPUs (AMD EPYC).", "Together these used 7.5 vCPU-minutes."]}}